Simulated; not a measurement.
{"formula": "CaLaY", "space_group": "P4/nmm", "property": "Bader charges", "method": {"name": "r²SCAN, with Bader's analysis of the density", "program": "our DFT code", "known_error": "In our tests on over 100 crystals, our DFT code's and VASP's mean charges of an element differed by 0.01 e in the median, and by about 0.3 e at most, in perchlorates, where our DFT code's match a calculation with all the electrons."}, "notes": ["A Bader charge is not an oxidation state: in a salt it's usually smaller, and in an alloy it also counts how the atoms share the space.", "Our own script averages the atoms' charges, and gives any maximum of the density on a bond between two like atoms of a non-metal or metalloid to those atoms.", "The remaining notes are on the crystal's structure and ground state.", "r²SCAN can give a metal moments that are too large, or that the real one lacks, and can choose the wrong order."], "caution": "Some of these results are doubtful; see the notes after them.", "structure": {"origin_choice": 2, "cell": {"a": 3.731, "c": 16.513}, "sites": [["Ca", "2c", 0.25, 0.25, 0.0912], ["La", "2c", 0.25, 0.25, 0.73], ["Y", "2c", 0.25, 0.25, 0.4243]], "relaxed_in": "r²SCAN", "starting_structure": "a calculated one from the Alexandria database"}, "values": {"mean_charges_e": null}, "ground_state": {"method": "r²SCAN", "program": "our DFT code", "energy_above_hull_meV_per_atom": 36, "magnetic_order": "antiferromagnetic"}, "notes_on_the_results": {"notes": ["A run for this analysis departs from the ground state's: a moment differs by 0.17 μB. So one of the two isn't converged, or they are in different states. For that reason its figures, which follow, don't count as the crystal's values.", "Bader charges, in e, as each element's mean: Ca +0.51, La −0.62 and Y +0.14.", "The density has maxima away from the nuclei, whose 0.04 electrons per formula unit belong to no atom.", "The atoms' regions have mean volumes, in Å³, of: Ca 31.7, La 49.9 and Y 33.0.", "The remaining notes are on the crystal's structure and ground state.", "In its magnetic order, a distortion strains the crystal by up to 0.3% and shifts atoms by up to 0.03 Å, which is averaged out in the structure that is given."]}, "run_times": {"this_property": ["Our DFT code, r²SCAN single point with Bader charges, 2 runs (12 atoms, 200 k-points, spin-polarised): 3.8 to 9.4 min each on 16 vCPUs (AMD EPYC)."]}}